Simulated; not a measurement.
{"formula": "C3H3InO6", "space_group": "P6_3", "property": "point defect", "of": {"defect": "O vacancy", "site": ["O", "6c", 0.1469, 0.5374, 0.9313]}, "method": {"name": "DD-RSH-CAM supercell at one k-point, with the atoms held where r²SCAN+rVV10 left them after a search in PBEsol, and corrected for its size", "program": "VASP 6.6.1, with our DFT code for the band gap and the permittivities, and pydefect 0.10.1 for the correction", "known_error": "Seven anion vacancies' levels were 0.2 eV from measured ones on average."}, "notes": ["Only the nearest neighbours are listed, so longer bonds may be left out.", "In our tests on nine oxides of Zn, Cd or main-group metals, DD-RSH-CAM's gap was always wider than the measured one, by 0.7 eV on average. So this gap may be too wide, and levels may lie nearer one edge or both than is given.", "The remaining notes are on the crystal's structure and ground state.", "The gap in r²SCAN+rVV10 is typically 20 to 30% too narrow, by our tests."], "caution": "Some of these results are doubtful; see the notes after them.", "structure": {"cell": {"a": 12.521, "c": 6.734}, "sites": [["In", "6c", 0.0199, 0.3458, 0], ["H", "6c", -0.0148, 0.1419, 0.6744], ["H", "6c", 0.2039, 0.6971, 0.788], ["H", "6c", 0.2197, 0.5382, 0.268], ["C", "6c", 0.0802, 0.2182, 0.6601], ["C", "6c", 0.1251, 0.6066, 0.8239], ["C", "6c", 0.2243, 0.7639, 0.2827], ["O", "6c", 0.0196, 0.5775, 0.7601], ["O", "6c", 0.0477, 0.8485, 0.5531], ["O", "6c", 0.1124, 0.3187, 0.7478], ["O", "6c", 0.1469, 0.5374, 0.9313], ["O", "6c", 0.1555, 0.6815, 0.4043], ["O", "6c", 0.1736, 0.3647, 0.1812]], "relaxed_in": "r²SCAN+rVV10", "starting_structure": "a measured one from the Crystallography Open Database"}, "values": {"host_band_gap_eV": 9.93, "stable_charges": null, "transition_levels": [{"charges": "+2/0", "above_valence_band_eV": 4.43, "below_conduction_band_eV": 5.5}, {"charges": "0/-2", "above_valence_band_eV": null, "below_conduction_band_eV": null}]}, "ground_state": {"method": "r²SCAN+rVV10", "program": "our DFT code", "energy_above_hull_meV_per_atom": 130, "magnetic_order": "none"}, "notes_on_the_results": {"notes": ["Charges from +2 to −2 were calculated, in a supercell of 156 atoms whose images lie 12.5 Å apart. There, at one mean-value k-point, away from Γ, VASP relaxed 15 defect structures with PBEsol, and then, with r²SCAN+rVV10, the best at each charge that the defect held. A relaxation stops, often at its first step in the second functional, once it is predicted to gain under 4 meV more in the first or 8 meV in the second, and that gain is counted. One that runs out of steps may have up to 50 meV left. The size correction (after Kumagai and Oba) uses a static permittivity of 4.6 to 5.0 by axis. Of three sites it is on the one that is lowest at a charge of +2, by 0.17 and 0.43 eV in PBEsol. Its other charges were started only there, and on another site its levels may differ. Of the six sites that O has, only three were calculated.", "VASP then ran DD-RSH-CAM on five of the defect's structures and on the perfect cell, with the atoms held. Those are the states that were stable in r²SCAN or might become so, and the hybrid hasn't tested any other charge. The valence-band top is the perfect cell's highest level, moved by r²SCAN's step from its k-point to the true top, and the gap of 9.9 eV is DD-RSH-CAM's by our DFT code. DD-RSH-CAM's share of exact exchange falls from 100% at short range to 40% at long range, which is the inverse of the crystal's electronic permittivity, and is half way between at 0.4 Å.", "The study in r²SCAN has these doubts. At a charge of −2, but for the move of the conduction-band bottom to HSE06's, electrons are bound hardly more deeply than in the perfect crystal, if at all, and may lie on the host. So that charge isn't counted. Whether a charge more negative than 0 is stable isn't known, since that turns on an energy that this method can't give. The hybrid ran only on its structures, so a level beside a charge of −2 isn't settled here either.", "As the Fermi level rises through the gap, the defect's charge seems to go from +2 to 0, then −2. (+2/0) lies 4.43 eV above the valence-band top and 5.50 eV below the conduction-band bottom. It takes more than one electron at once (negative U), and there the charge +1 lies 0.44 eV higher. (0/−2) isn't settled, and came out 7.14 eV above the valence-band top and 2.79 eV below the conduction-band bottom. It takes more than one electron at once (negative U), and there the charge −1 lies 0.13 eV higher.", "Counting from the valence-band top, the study from r²SCAN+rVV10's energies, in HSE06's gap of 6.8 eV, has (+2/0) at 2.40 eV; (0/−2) at 4.91 eV. That puts (+2/0) 4.40 eV and (0/−2) 1.89 eV below HSE06's conduction-band bottom. Not all of that study's levels are settled.", "At a charge of +2, one H atom nearby moves 1.4 Å, and then has 1 O at 1.00 Å. At a charge of 0, its nearest C (at first 1.26 Å away) moves about 0.3 Å inwards. At a charge of −2, one C atom nearby moves 1.4 Å towards the site, and then has 1 H at 1.11 Å and 1 C at 1.57 Å, while one other C atom moves 0.8 Å.", "At a charge of +1, DD-RSH-CAM leaves a force of 2.6 eV/Å, net of any in the perfect cell, on an atom of a localised state that misses being stable by 0.44 eV, so that state might gain up to some tenths of an eV by relaxing."]}, "run_times": {"this_property": ["Our DFT code, r²SCAN DFPT permittivity and Born charges with their ground state (78 atoms, 16 k-points, further k-points of its own for the field's response): 44 s on 16 vCPUs (Intel Xeon).", "Our DFT code, RPA@r²SCAN dielectric matrix at one q-point with its ground state (78 atoms, 2 k-points, 3,814 empty bands, 100 eV screening cutoff): 13 min on 16 vCPUs (Intel Xeon).", "Our DFT code, DD-RSH-CAM single point (78 atoms, 12 k-points): 4.2 min on 32 vCPUs (Intel Xeon).", "Our DFT code, r²SCAN single point, 2 runs (78 atoms): 17 s (16 k-points) and 25 s (54 k-points) on 16 vCPUs.", "Our DFT code, r²SCAN single point with band energies, 3 runs (78 atoms): from 13 s (16 k-points, bands at 3 k-points) to 29 s (16 k-points, bands at 28 k-points) on 16 vCPUs (AMD EPYC), summing to 61 s.", "Our DFT code, HSE06 single point (78 atoms, 12 k-points): 3.9 min on 32 vCPUs (Intel Xeon).", "Our DFT code, r²SCAN DFPT Γ-point phonons, permittivity and Born charges with their ground state (78 atoms, 16 k-points, further k-points of its own for the field's response): 7.1 min on 16 vCPUs (AMD EPYC).", "pydefect, finite-size charge corrections, 22 runs: 2 to 3 s each on 4 vCPUs, summing to 54 s.", "Its runs, timed or not, include those on the perfect crystal, and the semilocal search for the defect's structures."]}}